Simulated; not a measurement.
{"material": "amorphous Y₀.₆Ga₀.₄O₁.₅ on monolayer MoTe₂", "family": "amorphous insulators on monolayer channels", "design": {"channel": "MoTe2", "host": "Y", "guest": "Ga", "share": 0.4, "nitrogen": 0}, "what": "one periodic stack of amorphous Y₀.₆Ga₀.₄O₁.₅ and monolayer MoTe₂, with two interfaces", "formula": "Ga23Mo12Y35H8O91Te24", "method": "A stack is periodic, with one perfect trigonal prismatic sheet of 12 formula units between the two faces of a film of the insulator. The film was melted and quenched alone by the learned potential PET-MAD, with every mass set to 25 u, and four hydrogens on each face, which extra anions balance (two H₂O in an oxide). Restraints kept it within 21 Å, the anions apart, and each hydrogen on an anion near its face. That potential, with D3's dispersion, laid the sheet on the film and set the stack's height. Then r²SCAN+rVV10 relaxed its atoms for up to about eight steps at Γ, and r²SCAN at one other k-point lined up the sheet and the film's middle by the potentials at their atoms. The insulator's edges are medians over 6 cells of the glass alone, which PET-MAD quenched and r²SCAN relaxed. They are from PBE0 with 1/ε∞ of exact exchange, in one snapshot of PET-MAD's zero-point and 300 K vibrations. The sheet is cut from the 2H crystal, as r²SCAN+rVV10 relaxes that. Its edges are the free sheet's in HSE06, each moved as spin–orbit coupling moves r²SCAN's. The code is our DFT code, but for the crystal, the spin–orbit shifts and the glass's ε∞, which are VASP's.", "check_against_measurements": {"summary": "This method failed its check, against 20 barriers for holes by photoemission on MoS₂ and WS₂ of one or more layers. A change of insulator was 1.31 eV off (root mean square), where 0.5 was allowed and predicting no change gives 1.28. The values were 1.0 eV off, and the worst, one each of TiO₂ and ZnO, 2.5 eV. Three changes of channel on silica were 0.95 eV off, against 0.57. Six conduction edges by internal photoemission were from 0.4 eV too low to 1.4 eV too high. These figures are from before hydrogen was tethered to the anions in the melt. The channel's gap, which the barrier for electrons subtracts, is unchecked, as are the density, the permittivity and the bonds.", "properties": {}}, "caveats": ["The barriers rest on the dipoles of the film's faces, which the potential and the assumed amount of hydrogen set, and the standard errors leave that out. The potential feels no long-range field, and nothing keeps a film unpolarised. So a stack's barriers are for the film's middle, between faces whose own can differ by 2 eV. An insulator that is grown on a sheet may meet it quite differently, and its screening of the sheet's gap isn't included.", "A stack has a gap if r²SCAN gives it over 0.3 eV at its one k-point. The others are averaged in, and the mean is unsound if they are the majority.", "By our own rule, a cell is partly crystallised if its cations' strongest Bragg peak is over half a perfect crystal's. Glassy ones have 0.15 to 0.4 of it, and some lie between.", "The hybrid's gaps of these glasses can miss those of real films by about 2 eV either way. Silica's is 9.9 eV against a measured 8.9 (Afanas'ev and Stesmans, 2000).", "The quick quench leaves defects in some films, such as molecules of water, or silicon with under four anions."], "this_stack": {"electron_barrier_ev": 1.865, "hole_barrier_ev": 2.244, "r2scan_gap_at_one_k_point_ev": 1.511}, "mean_of_all_stacks": {"electron_barrier_ev": 1.876, "hole_barrier_ev": 2.233, "percent_with_a_gap": 100.0}, "partly_crystallised": false, "strongest_bragg_peak_of_the_cations": 0.147, "closest_pair_across_without_hydrogen": {"atoms": "Te–O", "angstrom": 3.01}, "hydrogens_on_no_anion": 0, "oxygens_with_two_or_more_hydrogens": 0, "quench_ps": 14.7, "structure_from_learned_potential": {"lattice_angstrom": [[12.271, 0.0, 0.0], [-6.135, 10.627, 0.0], [0.0, 0.0, 26.146]], "sites_fractional": [["Mo", 0.1777, 0.6509, 0.0547], ["Te", 0.8437, 0.3157, 0.9863], ["Te", 0.8436, 0.3167, 0.1244], ["Mo", 0.3437, 0.9832, 0.0554], ["Te", 0.0106, 0.6491, 0.9858], ["Te", 0.0108, 0.651, 0.123], ["Mo", 0.1762, 0.1491, 0.0559], ["Te", 0.843, 0.8161, 0.9851], ["Te", 0.8456, 0.8151, 0.123], ["Mo", 0.3464, 0.4847, 0.0552], ["Te", 0.0069, 0.1466, 0.9881], ["Te", 0.0087, 0.1481, 0.1245], ["Mo", 0.5101, 0.8155, 0.0553], ["Te", 0.177, 0.4813, 0.987], ["Te", 0.1781, 0.4839, 0.1222], ["Mo", 0.5123, 0.3171, 0.0556], ["Te", 0.1783, 0.9849, 0.9861], ["Te", 0.1758, 0.9821, 0.1238], ["Mo", 0.6771, 0.6508, 0.0547], ["Te", 0.3459, 0.3167, 0.9879], ["Te", 0.3443, 0.3166, 0.1238], ["Mo", 0.8422, 0.9804, 0.0557], ["Te", 0.51, 0.65, 0.9859], ["Te", 0.5123, 0.6508, 0.1246], ["Mo", 0.6782, 0.1502, 0.0555], ["Te", 0.3444, 0.8173, 0.9863], ["Te", 0.344, 0.8163, 0.1241], ["Mo", 0.8444, 0.4831, 0.0549], ["Te", 0.5113, 0.1499, 0.987], ["Te", 0.511, 0.1499, 0.124], ["Mo", 0.0112, 0.8172, 0.0539], ["Te", 0.6776, 0.4835, 0.9862], ["Te", 0.6785, 0.4847, 0.1235], ["Mo", 0.0084, 0.3147, 0.0556], ["Te", 0.6761, 0.9824, 0.9869], ["Te", 0.6774, 0.9825, 0.1237], ["Y", 0.3037, 0.3177, 0.4812], ["O", 0.3575, 0.201, 0.521], ["Y", 0.3125, 0.5906, 0.2847], ["O", 0.5433, 0.0168, 0.5911], ["Y", 0.6862, 0.1991, 0.6458], ["Y", 0.8103, 0.6572, 0.5741], ["Ga", 0.2701, 0.6743, 0.6224], ["O", 0.5775, 0.5683, 0.3736], ["O", 0.0769, 0.8687, 0.6932], ["Y", 0.86, 0.8422, 0.6813], ["O", 0.3073, 0.3098, 0.3872], ["Ga", 0.8173, 0.266, 0.402], ["O", 0.1548, 0.5046, 0.6391], ["O", 0.0528, 0.8802, 0.4974], ["Y", 0.5828, 0.8951, 0.659], ["Y", 0.3725, 0.0118, 0.6293], ["Ga", 0.0406, 0.5346, 0.7983], ["O", 0.2027, 0.6519, 0.5564], ["Y", 0.1998, 0.5243, 0.4991], ["O", 0.3965, 0.666, 0.4768], ["O", 0.8033, 0.3033, 0.2764], ["O", 0.4326, 0.0302, 0.3223], ["Y", 0.9326, 0.7987, 0.3314], ["O", 0.2967, 0.0078, 0.8072], ["O", 0.7763, 0.126, 0.5288], ["O", 0.6332, 0.8522, 0.56], ["Y", 0.6241, 0.6642, 0.2954], ["O", 0.3732, 0.1108, 0.7141], ["O", 0.1207, 0.4645, 0.2471], ["O", 0.6707, 0.2498, 0.3795], ["O", 0.7777, 0.8627, 0.3222], ["O", 0.054, 0.5895, 0.4636], ["Ga", 0.5024, 0.1743, 0.3619], ["O", 0.5831, 0.025, 0.2373], ["O", 0.3761, 0.0997, 0.4106], ["O", 0.3287, 0.5425, 0.8499], ["O", 0.5197, 0.032, 0.6835], ["Y", 0.6931, 0.6015, 0.4411], ["Y", 0.4501, 0.7062, 0.8049], ["O", 0.4176, 0.4901, 0.2942], ["Y", 0.4999, 0.8938, 0.3147], ["O", 0.9806, 0.9067, 0.8388], ["Ga", 0.8773, 0.503, 0.461], ["O", 0.6631, 0.5394, 0.8116], ["O", 0.5193, 0.2324, 0.6145], ["Y", 0.4235, 0.0703, 0.4871], ["O", 0.476, 0.8965, 0.8364], ["O", 0.8103, 0.5324, 0.4041], ["Ga", 0.765, 0.2892, 0.756], ["Y", 0.9708, 0.1983, 0.4913], ["O", 0.4269, 0.6931, 0.6249], ["O", 0.6471, 0.7885, 0.8242], ["O", 0.0576, 0.4538, 0.8589], ["O", 0.8845, 0.8596, 0.5889], ["O", 0.0826, 0.2172, 0.3401], ["O", 0.5271, 0.865, 0.7454], ["O", 0.3414, 0.3829, 0.6607], ["Y", 0.7967, 0.5454, 0.7266], ["O", 0.1313, 0.9892, 0.344], ["O", 0.5098, 0.466, 0.4856], ["Y", 0.5584, 0.3599, 0.5464], ["Y", 0.0157, 0.0988, 0.8207], ["O", 0.0828, 0.6947, 0.8059], ["Y", 0.1489, 0.7739, 0.5125], ["O", 0.766, 0.0676, 0.6565], ["O", 0.8592, 0.8195, 0.4089], ["O", 0.0731, 0.2921, 0.6817], ["O", 0.7772, 0.522, 0.5091], ["O", 0.6971, 0.0416, 0.3308], ["Ga", 0.7876, 0.8761, 0.5407], ["Y", 0.5078, 0.628, 0.5352], ["O", 0.7156, 0.8265, 0.2219], ["Y", 0.2426, 0.3888, 0.7352], ["O", 0.669, 0.322, 0.7088], ["O", 0.7793, 0.6167, 0.2998], ["O", 0.8425, 0.0672, 0.8624], ["O", 0.499, 0.7421, 0.2718], ["O", 0.9768, 0.5479, 0.6748], ["O", 0.6659, 0.7767, 0.6758], ["O", 0.1383, 0.506, 0.7515], ["Y", 0.4616, 0.0064, 0.7626], ["O", 0.8717, 0.285, 0.7048], ["Ga", 0.5258, 0.4838, 0.7733], ["Y", 0.7565, 0.432, 0.3293], ["O", 0.2319, 0.7906, 0.6494], ["O", 0.8748, 0.0532, 0.7576], ["Ga", 0.1331, 0.0435, 0.6846], ["Ga", 0.6181, 0.9861, 0.5382], ["O", 0.2807, 0.8179, 0.4376], ["Ga", 0.8375, 0.9569, 0.2615], ["O", 0.869, 0.982, 0.4869], ["Y", 0.0868, 0.8607, 0.7847], ["Ga", 0.18, 0.3555, 0.3814], ["Y", 0.9932, 0.4945, 0.5898], ["O", 0.8578, 0.3427, 0.4678], ["O", 0.713, 0.7159, 0.5094], ["O", 0.3863, 0.3178, 0.7686], ["O", 0.8675, 0.1532, 0.4142], ["O", 0.0083, 0.6843, 0.5802], ["O", 0.3129, 0.4582, 0.5423], ["O", 0.1435, 0.085, 0.7546], ["Y", 0.4734, 0.2997, 0.6813], ["Y", 0.1602, 0.0458, 0.5526], ["O", 0.8738, 0.1208, 0.2541], ["Y", 0.7507, 0.9531, 0.3914], ["Y", 0.113, 0.6094, 0.3786], ["O", 0.6013, 0.2346, 0.5029], ["Y", 0.5158, 0.5889, 0.6633], ["O", 0.1197, 0.2953, 0.7967], ["O", 0.1434, 0.2534, 0.8885], ["O", 0.293, 0.7422, 0.3307], ["O", 0.9907, 0.0457, 0.6661], ["Ga", 0.0337, 0.4323, 0.6963], ["O", 0.9343, 0.4085, 0.3622], ["Ga", 0.9158, 0.1394, 0.6938], ["O", 0.0999, 0.101, 0.4392], ["Y", 0.1787, 0.3394, 0.6043], ["O", 0.1478, 0.36, 0.4487], ["O", 0.045, 0.3724, 0.5471], ["Y", 0.6998, 0.9839, 0.8001], ["O", 0.8674, 0.7434, 0.7571], ["O", 0.9713, 0.9258, 0.2559], ["O", 0.126, 0.1993, 0.5402], ["Y", 0.2564, 0.9129, 0.3644], ["Ga", 0.4335, 0.8116, 0.4435], ["O", 0.5454, 0.8409, 0.3915], ["O", 0.437, 0.5621, 0.7482], ["Ga", 0.1535, 0.1302, 0.3724], ["O", 0.2836, 0.9542, 0.5477], ["Y", 0.7872, 0.7377, 0.8306], ["Ga", 0.9745, 0.9328, 0.4538], ["O", 0.1816, 0.4813, 0.3466], ["O", 0.5997, 0.4964, 0.7083], ["Ga", 0.0478, 0.7251, 0.6531], ["O", 0.2357, 0.0922, 0.6291], ["O", 0.5342, 0.3259, 0.3319], ["O", 0.0653, 0.74, 0.3529], ["Ga", 0.4541, 0.4149, 0.3472], ["O", 0.7931, 0.3481, 0.5845], ["Ga", 0.3104, 0.1433, 0.7736], ["O", 0.8702, 0.4475, 0.7815], ["O", 0.5932, 0.5403, 0.5921], ["O", 0.5244, 0.9595, 0.4805], ["Ga", 0.1817, 0.4007, 0.852], ["O", 0.8574, 0.6674, 0.6566], ["Ga", 0.7296, 0.1334, 0.2717], ["Ga", 0.7531, 0.2616, 0.5236], ["O", 0.6595, 0.1406, 0.7864], ["Y", 0.9885, 0.3157, 0.299], ["H", 0.5334, 0.0644, 0.2309], ["H", 0.0534, 0.9992, 0.2587], ["H", 0.1007, 0.4627, 0.2113], ["H", 0.6346, 0.8223, 0.2265], ["H", 0.2043, 0.2612, 0.9137], ["H", 0.4491, 0.912, 0.8687], ["H", 0.8328, 0.0739, 0.8984], ["H", 0.0762, 0.5095, 0.8877]]}, "structure_after_r2scan": {"lattice_angstrom": [[12.271, 0.0, 0.0], [-6.135, 10.627, 0.0], [0.0, 0.0, 26.146]], "sites_fractional": [["Mo", 0.171, 0.617, 0.0532], ["Te", 0.8373, 0.278, 0.9833], ["Te", 0.8366, 0.2778, 0.1232], ["Mo", 0.3389, 0.945, 0.0531], ["Te", 0.0036, 0.6114, 0.9836], ["Te", 0.0035, 0.6126, 0.1223], ["Mo", 0.1694, 0.1131, 0.0535], ["Te", 0.8353, 0.7772, 0.9836], ["Te", 0.8384, 0.7766, 0.1232], ["Mo", 0.3416, 0.4463, 0.0531], ["Te", 0.9996, 0.1068, 0.9854], ["Te", 0.0023, 0.1097, 0.1233], ["Mo", 0.5001, 0.7754, 0.0535], ["Te", 0.1696, 0.4457, 0.9869], ["Te", 0.1704, 0.4452, 0.1191], ["Mo", 0.5027, 0.2767, 0.0532], ["Te", 0.1707, 0.9458, 0.9847], ["Te", 0.1695, 0.9443, 0.1211], ["Mo", 0.6709, 0.6138, 0.0537], ["Te", 0.3382, 0.2782, 0.985], ["Te", 0.3375, 0.2786, 0.1225], ["Mo", 0.837, 0.9413, 0.0544], ["Te", 0.5047, 0.6125, 0.9838], ["Te", 0.5045, 0.6122, 0.1231], ["Mo", 0.6706, 0.1155, 0.0531], ["Te", 0.3375, 0.7792, 0.9836], ["Te", 0.3369, 0.7792, 0.1231], ["Mo", 0.84, 0.4441, 0.0532], ["Te", 0.5037, 0.1119, 0.9837], ["Te", 0.5033, 0.1123, 0.1221], ["Mo", 0.0014, 0.7763, 0.0524], ["Te", 0.6715, 0.4455, 0.9854], ["Te", 0.6714, 0.4447, 0.1215], ["Mo", 0.9986, 0.2731, 0.0534], ["Te", 0.6695, 0.9443, 0.986], ["Te", 0.6692, 0.9462, 0.1208], ["Y", 0.3056, 0.3279, 0.482], ["O", 0.3598, 0.2107, 0.5215], ["Y", 0.3164, 0.6015, 0.2852], ["O", 0.5434, 0.026, 0.591], ["Y", 0.6857, 0.2066, 0.6457], ["Y", 0.8108, 0.6659, 0.5751], ["Ga", 0.2704, 0.6816, 0.6233], ["O", 0.5808, 0.5783, 0.3747], ["O", 0.0775, 0.8765, 0.6938], ["Y", 0.8596, 0.8503, 0.6818], ["O", 0.3101, 0.3203, 0.388], ["Ga", 0.8215, 0.2762, 0.4023], ["O", 0.1556, 0.5122, 0.6402], ["O", 0.0539, 0.8889, 0.4982], ["Y", 0.5823, 0.9024, 0.6585], ["Y", 0.3728, 0.0201, 0.6296], ["Ga", 0.0387, 0.5411, 0.7989], ["O", 0.203, 0.6602, 0.5574], ["Y", 0.201, 0.5333, 0.5003], ["O", 0.3973, 0.6748, 0.4775], ["O", 0.8073, 0.3124, 0.2773], ["O", 0.4377, 0.0413, 0.3222], ["Y", 0.9341, 0.806, 0.333], ["O", 0.2958, 0.0145, 0.807], ["O", 0.7781, 0.1366, 0.5298], ["O", 0.6337, 0.8614, 0.5606], ["Y", 0.6271, 0.6739, 0.2959], ["O", 0.3728, 0.1184, 0.7138], ["O", 0.1261, 0.4769, 0.2468], ["O", 0.6751, 0.2624, 0.3806], ["O", 0.7808, 0.8726, 0.323], ["O", 0.0568, 0.5991, 0.4648], ["Ga", 0.5072, 0.1847, 0.3623], ["O", 0.5909, 0.0327, 0.237], ["O", 0.3806, 0.1081, 0.4112], ["O", 0.3271, 0.5485, 0.8496], ["O", 0.5207, 0.0401, 0.6836], ["Y", 0.6957, 0.6107, 0.4421], ["Y", 0.4495, 0.7136, 0.8054], ["O", 0.4216, 0.5008, 0.2951], ["Y", 0.504, 0.9039, 0.3148], ["O", 0.9791, 0.9149, 0.8387], ["Ga", 0.8807, 0.5132, 0.4611], ["O", 0.6647, 0.547, 0.8117], ["O", 0.5194, 0.2402, 0.6148], ["Y", 0.4266, 0.08, 0.488], ["O", 0.478, 0.9056, 0.8363], ["O", 0.816, 0.5457, 0.4041], ["Ga", 0.7637, 0.2962, 0.7557], ["Y", 0.9726, 0.2084, 0.4924], ["O", 0.4276, 0.7009, 0.6249], ["O", 0.6471, 0.7968, 0.8236], ["O", 0.0547, 0.4587, 0.8591], ["O", 0.8827, 0.8663, 0.5903], ["O", 0.0859, 0.229, 0.341], ["O", 0.5247, 0.8706, 0.7451], ["O", 0.3421, 0.3916, 0.6615], ["Y", 0.7971, 0.5541, 0.7275], ["O", 0.1341, 0.9999, 0.3449], ["O", 0.5118, 0.4759, 0.4866], ["Y", 0.5604, 0.3694, 0.547], ["Y", 0.0126, 0.1053, 0.82], ["O", 0.0801, 0.7014, 0.8051], ["Y", 0.15, 0.7825, 0.5135], ["O", 0.7663, 0.0751, 0.6556], ["O", 0.8613, 0.8298, 0.41], ["O", 0.0741, 0.2993, 0.6828], ["O", 0.7802, 0.5322, 0.5093], ["O", 0.7005, 0.0531, 0.3324], ["Ga", 0.7883, 0.8849, 0.5415], ["Y", 0.5089, 0.6368, 0.5361], ["O", 0.7231, 0.8339, 0.2223], ["Y", 0.2437, 0.3974, 0.7363], ["O", 0.6693, 0.3304, 0.7084], ["O", 0.782, 0.6265, 0.3007], ["O", 0.841, 0.0778, 0.8611], ["O", 0.5037, 0.7523, 0.2722], ["O", 0.9782, 0.5565, 0.6758], ["O", 0.6658, 0.785, 0.6763], ["O", 0.1369, 0.5112, 0.7528], ["Y", 0.4597, 0.012, 0.7624], ["O", 0.8714, 0.2925, 0.7047], ["Ga", 0.5262, 0.4908, 0.774], ["Y", 0.7607, 0.4425, 0.3296], ["O", 0.2328, 0.799, 0.6498], ["O", 0.8736, 0.0601, 0.7569], ["Ga", 0.1333, 0.051, 0.6846], ["Ga", 0.6198, 0.9959, 0.5384], ["O", 0.2806, 0.8234, 0.4367], ["Ga", 0.843, 0.9657, 0.2623], ["O", 0.8713, 0.9921, 0.4883], ["Y", 0.0857, 0.8685, 0.7852], ["Ga", 0.1832, 0.367, 0.3823], ["Y", 0.9938, 0.504, 0.5907], ["O", 0.8607, 0.3529, 0.4683], ["O", 0.7144, 0.7251, 0.51], ["O", 0.3871, 0.3248, 0.7689], ["O", 0.8701, 0.1626, 0.4153], ["O", 0.0098, 0.694, 0.5811], ["O", 0.3143, 0.4673, 0.5432], ["O", 0.1432, 0.0927, 0.7545], ["Y", 0.4737, 0.3083, 0.6815], ["Y", 0.1636, 0.0563, 0.5522], ["O", 0.879, 0.1299, 0.2559], ["Y", 0.7533, 0.9632, 0.3921], ["Y", 0.1203, 0.6232, 0.38], ["O", 0.6033, 0.2443, 0.5036], ["Y", 0.5159, 0.5969, 0.6641], ["O", 0.1248, 0.3019, 0.7982], ["O", 0.137, 0.2607, 0.8928], ["O", 0.2977, 0.7539, 0.3307], ["O", 0.991, 0.0534, 0.666], ["Ga", 0.0341, 0.4396, 0.6969], ["O", 0.9391, 0.4185, 0.3629], ["Ga", 0.9156, 0.1468, 0.6932], ["O", 0.1017, 0.1108, 0.44], ["Y", 0.1795, 0.3471, 0.605], ["O", 0.15, 0.3697, 0.4495], ["O", 0.0461, 0.3812, 0.5483], ["Y", 0.6976, 0.9907, 0.7995], ["O", 0.8678, 0.7523, 0.7574], ["O", 0.9758, 0.9329, 0.2576], ["O", 0.1293, 0.2099, 0.5403], ["Y", 0.2606, 0.9242, 0.364], ["Ga", 0.4346, 0.8199, 0.4437], ["O", 0.5473, 0.85, 0.3919], ["O", 0.4379, 0.5701, 0.7489], ["Ga", 0.1559, 0.1409, 0.3732], ["O", 0.2851, 0.9631, 0.5478], ["Y", 0.7863, 0.7454, 0.8308], ["Ga", 0.9764, 0.9431, 0.4548], ["O", 0.1867, 0.4937, 0.3475], ["O", 0.6002, 0.5046, 0.7089], ["Ga", 0.0485, 0.7332, 0.6542], ["O", 0.236, 0.1001, 0.6292], ["O", 0.5383, 0.3368, 0.3328], ["O", 0.0701, 0.7511, 0.3533], ["Ga", 0.4576, 0.4252, 0.348], ["O", 0.7943, 0.3582, 0.585], ["Ga", 0.31, 0.1504, 0.7735], ["O", 0.8684, 0.4538, 0.7819], ["O", 0.5948, 0.5494, 0.593], ["O", 0.5256, 0.9681, 0.4806], ["Ga", 0.1799, 0.4071, 0.8538], ["O", 0.8577, 0.6752, 0.6574], ["Ga", 0.7348, 0.1426, 0.2725], ["Ga", 0.7557, 0.2726, 0.5239], ["O", 0.657, 0.1466, 0.7851], ["Y", 0.993, 0.3273, 0.2987], ["H", 0.5403, 0.0704, 0.2288], ["H", 0.0592, 0.0041, 0.262], ["H", 0.1089, 0.4733, 0.2106], ["H", 0.6435, 0.8336, 0.224], ["H", 0.2116, 0.2626, 0.9058], ["H", 0.4526, 0.9235, 0.8685], ["H", 0.8346, 0.0849, 0.8973], ["H", 0.0628, 0.5071, 0.8895]]}, "definitions": "The barrier for holes is the channel's valence edge less the insulator's, and that for electrons is the insulator's conduction edge less the channel's. By our own rule, the glass's valence edge passes over one filled level for every 20 anions, which in oxides usually puts it 0.2 to 0.7 eV under the highest, and with nitrogen can put it further. Its conduction edge passes over up to as many empty levels that are spread over fewer than ten atoms.", "run_times": ["r²SCAN and HSE06 on the channel in our DFT code, 2 runs (3 to 12 atoms): 17 to 235 s each on 16 vCPUs (AMD EPYC, Intel Xeon).", "melt, quench and vibrations of the glass with PET-MAD, 6 runs (105 atoms): 2,072 to 2,583 s each on 4 vCPUs (AMD EPYC).", "r²SCAN relaxation of the glass in our DFT code, 6 runs (105 atoms): 153 to 570 s each on 16 vCPUs (AMD EPYC, Intel Xeon).", "levels of the glass in our DFT code, once with HSE06 and twice with dielectric-dependent PBE0, 6 runs (105 atoms): 259 to 563 s each on 16 vCPUs (AMD EPYC, Intel Xeon).", "melt and quench of the film with PET-MAD, 16 runs (157 atoms): 2,466 to 3,402 s each on 4 vCPUs (AMD EPYC).", "relaxation of the sheet on the film with PET-MAD and D3, 16 runs (193 atoms): 459 to 888 s each on 4 vCPUs (AMD EPYC, Intel Xeon).", "r²SCAN+rVV10 relaxation of the stack in our DFT code, 15 runs (193 atoms): 101 to 223 s each on 16 vCPUs (AMD EPYC, Intel Xeon).", "r²SCAN+rVV10 relaxation of the stack in our DFT code, with no result as it stopped with an error, 2 runs: 400 to 484 s each on 16 vCPUs (AMD EPYC)."]}